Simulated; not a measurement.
{"formula": "Y2Ir5B2", "space_group": "R-3m", "property": "Mössbauer parameters", "of": {"nucleus": "193Ir"}, "method": {"name": "r²SCAN", "program": "dft", "known_error": "These runs use's own PAW data, which differ from the ground state's."}, "notes": ["Spin–orbit coupling is left out, which can move the gradients at and beside Ir. In our tests it moved some heavy elements' by next to nothing, and Bi's in Bi₂Se₃ by over half.", "Where the asymmetry is near 1, the signs and Vzz's axis say little."], "structure": {"cell": {"a": 5.433, "c": 31.605}, "sites": [["Y", "6c", 0, 0, 0.3483], ["Y", "6c", 0, 0, 0.4503], ["Ir", "3a", 0, 0, 0], ["Ir", "9d", 0.5, 0, 0.5], ["Ir", "18h", 0.1643, 0.8357, 0.9296], ["B", "6c", 0, 0, 0.1175], ["B", "6c", 0, 0, 0.2163]], "relaxed_in": "r²SCAN", "starting_structure": "a guess, made by putting other elements into another crystal's structure, and relaxing or resizing it with learned potentials"}, "values": {"sites": {"Ir1": {"isomer_shift_mm_per_s": 0.64, "quadrupole_splitting_mm_per_s": -4.12, "Vzz_1e21_V_per_m2": -26.7, "asymmetry": 0, "Vzz_axis": "along c"}, "Ir2": {"isomer_shift_mm_per_s": 0.03, "quadrupole_splitting_mm_per_s": 2.26, "Vzz_1e21_V_per_m2": 13.1, "asymmetry": 0.87, "Vzz_axis": "along c"}, "Ir3": {"isomer_shift_mm_per_s": 0.46, "quadrupole_splitting_mm_per_s": -2.93, "Vzz_1e21_V_per_m2": -18.2, "asymmetry": 0.53, "Vzz_axis": "at 52° to its shortest bond (to B)"}}, "mean_isomer_shift_mm_per_s": 0.35}, "ground_state": {"method": "r²SCAN", "program": "dft", "energy_above_hull_meV_per_atom": 0, "magnetic_order": "none"}, "notes_on_the_results": {"notes": ["The parameters are for atoms at rest. Velocities are for the γ ray of 73 keV. The splitting has the sign of eQVzz, for the ground level's tabulated quadrupole moment Q of +751 mb (Stone, IAEA, INDC(NDS)-0833, 2021). A site's number counts its element's sites in the structure's order.", "By Löwdin's projections in the DFT code, Ir1's d orbitals hold 7.93 electrons, and dxy + dx²−y² − (dxz + dyz)/2 − dz² is +0.10, with z along the axis of Vzz; Ir2's d orbitals hold 7.88 electrons, and dxy + dx²−y² − (dxz + dyz)/2 − dz² is +0.07, with z along the axis of Vzz; Ir3's d orbitals hold 7.93 electrons, and dxy + dx²−y² − (dxz + dyz)/2 − dz² is +0.28, with z along the axis of Vzz. These counts move charge from anions to cations, so they compare only between sites with like neighbours, and to about 0.03 electron. A positive imbalance makes Vzz more positive, but uneven p orbitals, which aren't counted, often outweigh it.", "The isomer shift is against Ir metal, from the density at the nucleus by a straight line that is fitted to the measured shifts of 7 sites. So few sites make the known error itself unsure, and five of them are complex ions, which we calculated in salts of our own choice."]}, "run_times": {"this_property": ["r²SCAN single point with electric field gradients (18 atoms, 722 k-points): 86 s on 4 vCPUs (Intel Xeon).", "r²SCAN single point with electric field gradients on a coarser k-mesh as a check (18 atoms, 392 k-points): 42 s on 4 vCPUs (Intel Xeon).", "r²SCAN single point (18 atoms, 392 k-points): 16 s on 16 vCPUs (Intel Xeon).", "Together these used 13 vCPU-minutes."]}}